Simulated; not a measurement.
{"formula": "SrCaAs2", "space_group": "P-62m", "property": "Bader charges", "method": {"name": "r²SCAN+rVV10, with Bader's analysis of the density", "program": "our DFT code", "known_error": "In our tests on over 100 crystals, our DFT code's and VASP's mean charges of an element differed by 0.01 e in the median, and by about 0.3 e at most, in perchlorates, where our DFT code's match a calculation with all the electrons."}, "notes": ["A Bader charge is not an oxidation state: in a salt it's usually smaller, and in an alloy it also counts how the atoms share the space.", "Our own script averages the atoms' charges, and gives any maximum of the density on a bond between two like atoms of a non-metal or metalloid to those atoms.", "Electrons between the atoms, as in an electride, count as an atom's unless the density has a maximum there."], "caution": "The crystal's structure or ground state is in some doubt; see the notes after the results.", "values": {"mean_charges_e": {"Sr": 1.39, "Ca": 1.44, "As": -1.41}, "mean_basin_volumes_Å3": {"Sr": 19.8, "Ca": 15.7, "As": 38.9}}, "structure": {"cell": {"a": 8.085, "c": 6.009}, "sites": [["Sr", "3f", 0.3139, 0, 0], ["Ca", "3g", 0.6505, 0, 0.5], ["As", "2e", 0, 0, 0.2965], ["As", "4h", "1/3", "2/3", 0.2203]], "relaxed_in": "r²SCAN+rVV10", "starting_structure": "a calculated one from the Open Quantum Materials Database"}, "ground_state": {"method": "r²SCAN+rVV10", "program": "our DFT code", "energy_above_hull_meV_per_atom": 40, "magnetic_order": "none"}, "notes_on_the_results": {"notes": ["The remaining notes are on the crystal's structure and ground state.", "The crystal lies 40 meV per atom above another structure of this formula, one from our own calculations in space group P6_3/mmc.", "The ground state's bands, in r²SCAN+rVV10, touch or overlap only slightly, and that functional can close a real gap."]}, "run_times": {"this_property": ["Our DFT code, r²SCAN+rVV10 single point with Bader charges (12 atoms, 288 k-points): 50 s on 4 vCPUs (AMD EPYC)."]}}